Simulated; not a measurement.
{"title": "A matched pair for the selective deposition of HfO₂: HfCp(NMe₂)₃, with EtI as the inhibitor, on W(110) and on Si₃N₄", "precursor": "HfCp(NMe₂)₃ [(cyclopentadienyl)tris(dimethylamido)hafnium]", "inhibitor": "EtI [iodoethane]", "series": ["Selective deposition: each precursor, after EtI [iodoethane], on two surfaces. The first is bare W(110), and the second is amorphous Si₃N₄ with 4.3 NH₂ and 4.3 NH per nm²", "Selective deposition: HfCp(NMe₂)₃ [(cyclopentadienyl)tris(dimethylamido)hafnium], after each inhibitor, on two surfaces. The first is bare W(110), and the second is amorphous Si₃N₄ with 4.3 NH₂ and 4.3 NH per nm²"], "method": "Plane-wave PAW DFT, on periodic slabs. Learned potentials quenched any glass and proposed the poses and paths, and r²SCAN+rVV10 refined the lowest, so it gives the structures, bond lengths and charges. The other functionals' energies are single points on those structures, with hybrids only where the slab has a gap. A lower pose or path may exist, and only a few sorts of first reaction were searched. On a layer those were up to three sorts at what is left of the surface, and one attack on the inhibitor.", "known_errors": "Such calculations failed our test of whether they predict a measured selectivity. A kinetic rule, which we fixed beforehand, turned their energies into a call of growth on one surface, on the other, or with no selectivity. It was right for 22 of 50 published cases (44%), where always saying “no selectivity” is right for 25. Of the 25 selective cases it got 6 and had 3 backwards, and it called 9 of the other 25 selective. Where all the functionals agreed it was right for 19 of 38. On 24 further cases it got 11, as does that same guess. This tests the slabs, the energies and that rule together, and says nothing of any one energy's accuracy. The simpler comparisons of rates that are given here weren't tested themselves, and neither they nor the methods' agreement should be read as a forecast of whether or where a film grows. Each surface is one small, ideal patch, which is taken to stay as it is. A rate is that of the most reactive site that was found, however scarce, so a face with few such sites can seem as reactive as one with many. Steps, grain boundaries, dirt, later reactions, the precursor's decomposition in the gas and the growth of nuclei are left out, so a ratio of first steps' rates isn't a film's selectivity. This method's transition states missed our check against measurements: r²SCAN+rVV10 put 18 of 19, mostly of small molecules on silicon and metals, lower against the gas than experiments do, and was off by 0.38 eV on average (76% of their mean size, or 3.7 decades in a rate at 250 °C), and rev-vdW-DF2 by 0.30 eV (59%). A second check judged r²SCAN+rVV10's mean errors by pass marks that we fixed beforehand. Its measurements are mostly of small molecules, and its desorptions mostly of weakly bound ones, near 200 K. The 55 free-energy barriers to desorption from metals were 22% off, mostly too high, which passes, but is no better than guessing one value for all (rev-vdW-DF2 was 30% off, mostly too low, and misses). Without Au and Ag r²SCAN+rVV10's error is 32%, which would miss. The 31 on bare oxides and graphite were 18% off, which passes (rev-vdW-DF2 was 29% off, and misses). The 20 prefactors of desorption were 1.5 decades off, mostly too high, which only just passes, but is no better than guessing one value for all. The 16 free-energy barriers to a first reaction on metals were 26% off, mostly too low, which misses (rev-vdW-DF2 was 26% off, mostly too low, and misses). The 14 free-energy barriers to a layer's decomposition on metals were 51% off, mostly too high, which misses, and is no better than guessing one value for all (rev-vdW-DF2 was 50% off, and misses). The worst was four times too high, in a perfect layer that left its fragments no free site, and 3 more layers gave no value. The 10 chances that a precursor reacts at a collision were 4.2 decades off, too high in 8, which misses, and is no better than guessing one value for all (rev-vdW-DF2 was 4.0 decades off, too high in 8, and misses). About half of those references are our estimates from the dose that saturates a face, whereas the calculation is for its best site. The 12 chances that H₂ or CH₄ reacts at a collision with a metal were 1.6 decades off, too high in 12, which passes (rev-vdW-DF2 was 1.0 decades off, too high in 10, and passes). The 43 full layers' densities were 27% off, which misses. On metals the outcome was right for 42 of 43 molecules that react on heating, and 18 of 27 that leave whole, which misses. Another 5 of its slowest cases hadn't ended. No rate was checked for a precursor of Mo, Ru or Hf, on a native oxide, or for any precursor on a layer. The Si₃N₄ slab isn't in its lowest form. The values here count from the slab as it was prepared, unless they say otherwise.", "definitions": "Energies are electronic ones, in eV, with no zero-point term. A binding energy, a top and a reaction energy count from the surface and the molecule apart, and are negative where they lie lower. A reaction's top is its highest saddle, or what stands in for one, and its products may lie higher still. Its barrier is that top above the whole molecule's bound state, as it's given. No barrier was searched between that state and the gas or a path's start, so the desorption barrier is taken as the binding's size. A reaction's values are those of the site where its path was followed, and its product may lie lower at another. A table of the fastest reaction's rates takes each method's own fastest at each temperature. But on a layer each reaction's way in from the gas was followed too, and gives the top where it's the harder step. A star marks what is bound to the surface, and ·H a molecule or ligand that has taken up a hydrogen.", "rates": {"about": "Rates are by transition-state theory, from each named method's energies on r²SCAN+rVV10's structures, with a value for each temperature. The spread is the range of the methods' logarithms. rev-vdW-DF2 and optB88-vdW are close kin, so their agreement shows little. Gases are ideal, with their translation, rigid rotation, symmetry number and spin. Calculated vibrations are r²SCAN+rVV10's harmonic ones, of the whole molecule and of the surface's light atoms that it engages. A small imaginary one counts as real, and any under 50 cm⁻¹ is raised to that. Estimated vibrations come from a rule of ours, which turns a gas's rigid motions into soft vibrations and is fitted to calculated ones, so their prefactors are only typical ones. On 919 calculated states, most of them outside that fit, it misses the free energy's thermal part by 12% on average (about 13-fold in a rate at 280 °C), and by far more with bulky ligands, so it's shifted to match a like calculated state where there is one. For a bulky precursor that is bonded or reacting on an insulator's layer, that shift instead comes from fits of ours to how tightly its structure is held, made on about 4,000 calculated states. With each face left out in turn, they miss those states' thermal part by 5% on average (about threefold in a rate at 250 °C). They're less sure in the most crowded states, and at a top that is no saddle. On a conductor's layer the same fits are used, and are less sure, since they were made on insulators. They're corrected there by half of their mean miss on the clean face, for that precursor or else for others. Every site is taken to cover 0.2 nm², to match the calculated one, to ignore its neighbours and to trap each molecule that strikes it while it's empty. Desorption follows from that by detailed balance. “At once” marks a constant over kT/h, about 10¹³ s⁻¹, where this theory fails and no spread is given. A reaction's rate is how fast an unreacted site is converted for good, if that were its only reaction. A product can fall back until its by-product leaves, or until a further step uses it up, which is assumed to take a second. Only the time that a site spends unreacted is counted, so a rate can exceed that step's. An H atom that splits off an arriving molecule on a metal is assumed not to return. The rate includes the wait for a molecule, so it can't exceed the collisions, and methods that all reach that limit may still differ on the barrier. Tunnelling, other conformers and a weakly bound molecule's free gliding are left out, so the spread isn't the whole error. These are single steps on an ideal face, and not rates of growth.", "celsius": [150, 250, 350], "pressures_Pa": {"precursor": 10, "inhibitor": 100}}, "surfaces": {"W(110)": {"is": "bare W(110)", "work_function_eV": {"r²SCAN+rVV10": 4.99}}, "Si₃N₄": {"is": "amorphous Si₃N₄ with 4.3 NH₂ and 4.3 NH per nm²", "note": "This is one patch of 1.2 nm² of one glass, whose sites differ from each other and from other patches'. Its top has tetrahedra that share an edge, which may be unusually reactive.", "slab's_band_edges_from_the_vacuum_eV": {"r²SCAN+rVV10": {"highest_filled": -4.53, "lowest_empty": -0.76}, "HSE06-D3(BJ)": {"highest_filled": -5.15, "lowest_empty": -0.75}}}}, "precursor_on_the_clean_surfaces": {"W(110)": {"cell": "1.13 nm², 64 atoms before the gas, 3×3 k-points and 510 eV", "doubts": ["Some of these results are doubtful; see the notes after them."], "whole_molecule": {"held_by": "3 bonds between its Hf and the face's W, 7 bonds between its C and the face's W and 2 bonds between its N and the face's W", "shortest_distances_Å": {"its Hf to the face's W": 2.91, "its C to the face's W": 2.22, "its N to the face's W": 2.3}, "its_most_stretched_bond": "Hf–C, by 90%", "bader_charge_of_the_bound_molecule_e": -1.34, "binding_energy_eV": {"r²SCAN+rVV10": -4.46, "rev-vdW-DF2": -3.85, "optB88-vdW": -3.6, "spread": "0.86 eV (19%)"}, "vibrations": "calculated", "desorption": {"log10_prefactor_per_second_at_250_C": 22.3, "log10_rate_constant_per_second": {"r²SCAN+rVV10": [-31.5, -21.2, -14.2], "rev-vdW-DF2": [-24.2, -15.3, -9.3], "optB88-vdW": [-21.2, -12.9, -7.2], "spread": [10.3, 8.3, 7.0]}}}, "fastest_reaction_by_r²SCAN+rVV10_at_250_C": {"equation": "HfCp(NMe₂)₃ → C₁₁H₂₂HfN₃* + H*, by C–H scission", "doubts": ["Its top is the highest structure on the lowest way through all that DFT's search calculated, and may be no true saddle.", "Some of these results are doubtful; see the notes after them."], "sort": "scission of one of its C–H bonds", "lengths_at_its_top_Å": {"C–H, parting": 1.48}, "bader_charge_of_the_gas's_atoms_at_its_end_e": -2.16, "barrier_eV": {"r²SCAN+rVV10": 0.51, "rev-vdW-DF2": 0.52, "optB88-vdW": 0.62, "spread": "0.11 eV (22%)"}, "vibrations": "calculated", "log10_prefactor_per_second_at_250_C": 12.9, "notes_on_the_results": {"doubts": ["An approximate top stands in for its transition state, so its rate is rough.", "On its path the molecule comes near its periodic image, so the values include that contact."]}}, "log10_rate_of_the_fastest_reaction_per_site_per_second": {"r²SCAN+rVV10": [4.1, 4.1, 4.0], "rev-vdW-DF2": [4.1, 4.1, 4.0], "optB88-vdW": [4.1, 4.1, 4.0], "spread": [0.0, 0.0, 0.0]}, "other_reactions": [{"equation": "HfCp(NMe₂)₃ → Hf(C₅H₅)(NMe₂)₂* + NMe₂*", "doubts": ["Some of these results are doubtful; see the notes after them."], "notes_on_the_results": {"doubts": ["On its path the molecule comes near its periodic image, so the values include that contact.", "Its reaction energy is that of a lower form of the product, to which no way was calculated."]}}, {"equation": "HfCp(NMe₂)₃ → Hf(NMe₂)₃* + C₅H₅*", "no_result": "DFT followed it, but its top, its product or its rate was unsound, so its values are left out. As calculated it wasn't clearly faster than those that are given, though it might be."}], "notes_on_the_results": {"doubts": ["The bound molecule comes within 2.2 Å of its periodic image, so its energy includes that contact.", "The bound molecule has a bond far longer than in the gas (Hf–C, by 90%), so it's only loosely called whole. Its binding, and the barriers that count from it, are those of a molecule that has already opened or partly come apart."]}}, "Si₃N₄": {"cell": "1.16 nm², 105 atoms before the gas, 1×1 k-points and 510 eV", "doubts": ["Some of these results are doubtful; see the notes after them."], "whole_molecule": {"held_by": "1 hydrogen bond between its N and the face's H", "shortest_distances_Å": {"its N to the face's H": 2.15}, "bader_charge_of_the_bound_molecule_e": 0.0, "binding_energy_eV": {"r²SCAN+rVV10": -1.09, "rev-vdW-DF2": -0.96, "optB88-vdW": -1.28, "HSE06-D3(BJ)": -1.22, "ωB97M-V": -1.21, "spread": "0.32 eV (29%)"}, "vibrations": "calculated", "desorption": {"log10_prefactor_per_second_at_250_C": 19.2, "log10_rate_constant_per_second": {"r²SCAN+rVV10": [7.5, 9.8, 11.3], "rev-vdW-DF2": [9.1, 11.1, 12.3], "optB88-vdW": [5.3, 8.0, 9.8], "HSE06-D3(BJ)": [6.1, 8.6, 10.3], "ωB97M-V": [6.1, 8.6, 10.3], "spread": [3.8, 3.1, 2.5]}}}, "fastest_reaction_by_r²SCAN+rVV10_at_250_C": {"equation": "N–H* + HfCp(NMe₂)₃ → N–Hf(C₅H₅)(NMe₂)₂* + HNMe₂", "sort": "exchange of its NMe₂ with the face's N–H", "lengths_at_its_top_Å": {"N–H, parting": 1.25, "H–N, forming": 1.35, "Hf–N, forming": 2.56}, "barrier_eV": {"r²SCAN+rVV10": 0.61, "rev-vdW-DF2": 0.66, "optB88-vdW": 0.67, "HSE06-D3(BJ)": 0.62, "ωB97M-V": 0.67, "spread": "0.06 eV (10%)"}, "reaction_energy_with_the_by_product_in_the_gas_eV": {"r²SCAN+rVV10": -0.83, "rev-vdW-DF2": -0.72, "optB88-vdW": -0.96, "HSE06-D3(BJ)": -1.06, "ωB97M-V": -1.0, "spread": "0.34 eV (41%)"}, "desorption_barrier_of_the_by_product_eV": {"r²SCAN+rVV10": 0.34, "rev-vdW-DF2": 0.2, "optB88-vdW": 0.33, "HSE06-D3(BJ)": 0.26, "ωB97M-V": 0.4, "spread": "0.20 eV (59%)"}, "vibrations": "calculated", "log10_prefactor_per_second_at_250_C": 11.1}, "log10_rate_of_the_fastest_reaction_per_site_per_second": {"r²SCAN+rVV10": [1.5, 0.4, -0.4], "rev-vdW-DF2": [-0.6, -1.3, -1.8], "optB88-vdW": [3.0, 1.6, 0.7], "HSE06-D3(BJ)": [2.8, 1.5, 0.6], "ωB97M-V": [2.2, 1.0, 0.2], "spread": [3.6, 2.9, 2.5]}, "other_reactions": [{"equation": "N–H* + HfCp(NMe₂)₃ → N–Hf(NMe₂)₃* + CpH", "doubts": ["Some of these results are doubtful; see the notes after them."], "r²SCAN+rVV10": {"reaction_energy_with_the_by_product_in_the_gas_eV": -0.12}, "notes_on_the_results": {"doubts": ["On its path the molecule comes near its periodic image, so the values include that contact."]}}, {"equation": "HfCp(NMe₂)₃ → HfC₁₁H₂₃N₃*, with new covalent bonds", "no_result": "DFT followed it, but its top, its product or its rate was unsound, so its values are left out. As calculated it wasn't clearly faster than those that are given, though it might be."}], "notes_on_the_results": {"doubts": ["The search for poses also met a reacted state at about -1.5 eV in r²SCAN+rVV10, below the bound molecule and every product on the surface that is given. No path to it is given, so the molecule may be held more firmly than these values and rates suggest."]}}}, "inhibitor_on_the_clean_surfaces": {"W(110)": {"cell": "1.13 nm², 64 atoms before the gas, 3×3 k-points and 510 eV", "whole_molecule": {"held_by": "2 bonds between its I and the face's W", "shortest_distances_Å": {"its I to the face's W": 2.81}, "its_most_stretched_bond": "C–I, by 4%", "bader_charge_of_the_bound_molecule_e": -0.06, "binding_energy_eV": {"r²SCAN+rVV10": -1.55, "rev-vdW-DF2": -1.33, "optB88-vdW": -1.3, "spread": "0.25 eV (16%)"}, "vibrations": "calculated", "desorption": {"log10_prefactor_per_second_at_250_C": 16.3, "log10_rate_constant_per_second": {"r²SCAN+rVV10": [-1.2, 2.2, 4.4], "rev-vdW-DF2": [1.4, 4.3, 6.2], "optB88-vdW": [1.8, 4.6, 6.5], "spread": [3.0, 2.4, 2.1]}}}, "fastest_reaction_by_r²SCAN+rVV10_at_250_C": {"equation": "EtI → C₂H₅* + I*", "sort": "a reaction in which its C–I bond parts", "lengths_at_its_top_Å": {"C–I, parting": 2.63}, "bader_charge_of_the_gas's_atoms_at_its_end_e": -1.0, "barrier_eV": {"r²SCAN+rVV10": 0.19, "rev-vdW-DF2": 0.2, "optB88-vdW": 0.18, "spread": "0.02 eV (11%)"}, "top_eV": {"r²SCAN+rVV10": -1.36, "rev-vdW-DF2": -1.13, "optB88-vdW": -1.11, "spread": "0.25 eV (18%)"}, "reaction_energy_eV": {"r²SCAN+rVV10": -3.79, "rev-vdW-DF2": -3.28, "optB88-vdW": -3.1, "spread": "0.69 eV (18%)"}, "vibrations": "calculated and estimated", "log10_prefactor_per_second_at_250_C": 13.6}, "log10_rate_of_the_fastest_reaction_per_site_per_second": {"r²SCAN+rVV10": [5.3, 5.3, 5.2], "rev-vdW-DF2": [5.3, 5.3, 5.2], "optB88-vdW": [5.3, 5.3, 5.2], "spread": [0.0, 0.0, 0.0]}, "other_reactions": [{"equation": "EtI → C₂H₄* + I* + H*, in which further bonds part too (one of its paths)", "r²SCAN+rVV10": {"top_eV": -1.38, "reaction_energy_eV": -4.61}, "notes_on_the_results": {"doubts": ["Bonds other than its own changed too, and the energies include that."]}}, {"equation": "EtI → C₂H₄* + I* + H*, in which further bonds part too (one of its paths)", "r²SCAN+rVV10": {"top_eV": -1.37, "reaction_energy_eV": -4.61}, "notes_on_the_results": {"doubts": ["Bonds other than its own changed too, and the energies include that."]}}]}, "Si₃N₄": {"cell": "1.16 nm², 105 atoms before the gas, 1×1 k-points and 510 eV", "whole_molecule": {"held_by": "no bond or hydrogen bond, going by distances", "shortest_distances_Å": {"its I to the face's H": 2.89}, "bader_charge_of_the_bound_molecule_e": -0.01, "binding_energy_eV": {"r²SCAN+rVV10": -0.6, "rev-vdW-DF2": -0.52, "optB88-vdW": -0.65, "HSE06-D3(BJ)": -0.71, "ωB97M-V": -0.62, "spread": "0.19 eV (32%)"}, "vibrations": "calculated", "desorption": {"log10_prefactor_per_second_at_250_C": 16.4, "log10_rate_constant_per_second": {"r²SCAN+rVV10": [10.5, 11.7, 12.4], "rev-vdW-DF2": [11.4, 12.4, 13.0], "optB88-vdW": [9.9, 11.1, 12.0], "HSE06-D3(BJ)": [9.2, 10.6, 11.5], "ωB97M-V": [10.2, 11.4, 12.2], "spread": [2.2, 1.8, 1.5]}}}, "fastest_reaction_by_r²SCAN+rVV10_at_250_C": {"equation": "N–H* + EtI → N–C₂H₅* + HI", "sort": "exchange of its I with the face's N–H", "lengths_at_its_top_Å": {"N–H, parting": 1.01, "C–I, parting": 2.81, "H–I, forming": 2.98, "C–N, forming": 2.2}, "barrier_eV": {"r²SCAN+rVV10": 1.23, "rev-vdW-DF2": 1.17, "optB88-vdW": 1.17, "HSE06-D3(BJ)": 1.38, "ωB97M-V": 1.48, "spread": "0.31 eV (25%)"}, "top_eV": {"r²SCAN+rVV10": 0.63, "rev-vdW-DF2": 0.65, "optB88-vdW": 0.52, "HSE06-D3(BJ)": 0.67, "ωB97M-V": 0.85, "spread": "0.33 eV (52%)"}, "reaction_energy_with_the_by_product_in_the_gas_eV": {"r²SCAN+rVV10": 0.26, "rev-vdW-DF2": 0.22, "optB88-vdW": 0.2, "HSE06-D3(BJ)": 0.2, "ωB97M-V": 0.18, "spread": "0.08 eV (31%)"}, "vibrations": "calculated", "log10_prefactor_per_second_at_250_C": 12.7}, "log10_rate_of_the_fastest_reaction_per_site_per_second": {"r²SCAN+rVV10": [-7.1, -5.5, -4.4], "rev-vdW-DF2": [-7.4, -5.7, -4.6], "optB88-vdW": [-5.8, -4.5, -3.5], "HSE06-D3(BJ)": [-7.7, -6.0, -4.8], "ωB97M-V": [-9.8, -7.7, -6.2], "spread": [4.0, 3.2, 2.7]}}}, "inhibitor_layers": {"W(110)": {"form": "a layer of C₂H₄ and I from EtI, held by C–W bonds (EtI → C₂H₄* + I* + ½ H₂)", "doubts": ["Some of these results are doubtful; see the notes after them."], "molecules_in_the_cell": 4, "molecules_per_nm2": 2.7, "height_Å": 2.7, "bonds_to_the_face_of_its_largest_fragment": {"C–W": {"for_each_molecule": 4.0, "mean_Å": 2.34}}, "share_of_the_face_hidden_from_above": 0.81, "widest_opening_from_above_Å": 1.7, "widest_opening_with_one_missing_Å": 4.5, "energy_of_adding_the_first_eV": {"r²SCAN+rVV10": -3.46, "rev-vdW-DF2": -3.06, "optB88-vdW": -2.9, "spread": "0.56 eV (16%)"}, "notes_on_the_results": {"doubts": ["A lone molecule's first product reacted further as DFT relaxed it, and the layer is of what it became. In a crowded layer that might not happen."]}}, "Si₃N₄": {"form": "a layer of C₂H₅ from EtI, held by C–N bonds, in place of some of the face's H (EtI + H* → C₂H₅* + HI)", "molecules_in_the_cell": 6, "molecules_per_nm2": 5.2, "height_Å": 2.8, "bonds_to_the_face": {"C–N": {"for_each_molecule": 1.0, "mean_Å": 1.46}}, "share_of_the_face_hidden_from_above": 0.79, "widest_opening_from_above_Å": 2.7, "widest_opening_with_one_missing_Å": 3.1, "face's_protons_left_in_the_cell": {"N–H": 9}, "energy_of_adding_the_first_eV": {"r²SCAN+rVV10": 0.18, "rev-vdW-DF2": 0.14, "optB88-vdW": 0.08, "HSE06-D3(BJ)": 0.11, "ωB97M-V": 0.08, "spread": "0.10 eV (56%)"}, "notes_on_the_results": {"doubts": ["By r²SCAN+rVV10 this form wouldn't be taken up in 100 s at 100 Pa and then stay for a second, between 100 and 300 °C, so the layer may not form.", "At 200 °C, with the inhibitor at 100 Pa and what it gives off at 0.1 Pa, this layer's free energy is about 0.3 eV a cell above that of a layer of 1 molecule, by r²SCAN+rVV10 and a lone molecule's thermal terms. So it would fill only with more of the inhibitor, or less of that gas."]}}}, "precursor_on_a_full_layer": {"W(110)": {"cell": "1.48 nm², with 112 atoms in the slab and its layer, 2×2 k-points and a cutoff of 510 eV", "not_searched": ["The clean face's reaction HfCp(NMe₂)₃ → Hf(NMe₂)₃* + C₅H₅* wasn't searched here."], "whole_molecule": {"held_by": "no bond or hydrogen bond, going by distances", "shortest_distances_Å": {"its H to an inhibitor's I": 3.03}, "height_of_its_Hf_above_the_undisturbed_layer's_highest_heavy_atom_Å": 4.0, "bader_charge_of_the_bound_molecule_e": -0.02, "binding_energy_eV": {"r²SCAN+rVV10": -0.77, "rev-vdW-DF2": -0.65, "optB88-vdW": -0.92, "spread": "0.27 eV (35%)"}, "vibrations": "estimated", "desorption": {"log10_prefactor_per_second_at_250_C": 19.1, "log10_rate_constant_per_second": {"r²SCAN+rVV10": [11.3, 12.8, "at once"], "rev-vdW-DF2": [12.7, "at once", "at once"], "optB88-vdW": [9.5, 11.4, 12.6], "spread": [3.2, null, null]}}}, "fastest_reaction_by_r²SCAN+rVV10_at_250_C": {"equation": "HfCp(NMe₂)₃ → C₁₁H₂₂HfN₃* + H*, by C–H scission", "doubts": ["Some of these results are doubtful; see the notes after them."], "sort": "scission of one of its C–H bonds", "lengths_at_its_top_Å": {"C–H, parting": 2.19}, "barrier_eV": {"r²SCAN+rVV10": 0.85, "rev-vdW-DF2": 0.85, "optB88-vdW": 0.84, "spread": "0.01 eV (1%)"}, "reaction_energy_eV": {"r²SCAN+rVV10": -0.35, "rev-vdW-DF2": -0.2, "optB88-vdW": -0.45, "spread": "0.25 eV (71%)"}, "vibrations": "estimated", "log10_prefactor_per_second_at_250_C": 12.6, "notes_on_the_results": {"doubts": ["By r²SCAN+rVV10 at 250 °C its H could return within a second, so its rate holds only if that H is carried off.", "Its saddle wasn't followed down to the reactants and the products.", "Its product has a HfC₁₁H₂₂N₃ with no bond to the face or the layer. Whether that would stay wasn't calculated.", "The search moved inhibitors by up to 1.6 Å across the face, and the energies include that. No barrier to those moves was calculated, so the layer may block more than this shows."]}}, "log10_rate_of_the_fastest_reaction_per_site_per_second": {"r²SCAN+rVV10": [-2.3, -2.4, -2.4], "rev-vdW-DF2": [-3.7, -3.6, -3.4], "optB88-vdW": [-0.5, -1.0, -1.2], "spread": [3.2, 2.6, 2.2]}, "other_reactions": [{"equation": "HfCp(NMe₂)₃ → Hf(C₅H₅)(NMe₂)₂* + NMe₂*", "doubts": ["Some of these results are doubtful; see the notes after them."], "r²SCAN+rVV10": {"reaction_energy_eV": -0.16}, "notes_on_the_results": {"doubts": ["The search moved inhibitors by up to 2.3 Å across the face, and the energies include that. No barrier to those moves was calculated, so the layer may block more than this shows."]}}, {"equation": "[I]* + HfCp(NMe₂)₃ → NMe₂* + [I]Hf(C₅H₅)(NMe₂)₂, where the inhibitor's group is in square brackets", "r²SCAN+rVV10": {"reaction_energy_with_the_by_product_in_the_gas_eV": 0.31}}]}, "Si₃N₄": "It wasn't calculated, since this layer isn't shown to stay at any of these temperatures, by any of the methods."}, "precursor_on_a_layer_with_one_molecule_missing": {"W(110)": {"cell": "1.48 nm², with 105 atoms in the slab and its layer, 2×2 k-points and a cutoff of 510 eV", "doubts": ["Some of these results are doubtful; see the notes after them."], "not_searched": ["No further reaction was searched, since in the learned potential the precursor reacts freely with the face itself."], "whole_molecule": {"held_by": "bonding of its C to the face's W", "shortest_distances_Å": {"its C to the face's W": 2.29}, "height_of_its_Hf_above_the_undisturbed_layer's_highest_heavy_atom_Å": 2.5, "bader_charge_of_the_bound_molecule_e": -0.53, "binding_energy_eV": {"r²SCAN+rVV10": -1.33, "rev-vdW-DF2": -1.1, "optB88-vdW": -1.2, "spread": "0.23 eV (17%)"}, "vibrations": "estimated", "desorption": {"log10_prefactor_per_second_at_250_C": 19.9, "log10_rate_constant_per_second": {"r²SCAN+rVV10": [3.6, 6.7, 8.8], "rev-vdW-DF2": [6.4, 9.0, 10.7], "optB88-vdW": [5.2, 8.0, 9.9], "spread": [2.8, 2.3, 1.9]}}}, "fastest_reaction_by_r²SCAN+rVV10_at_250_C": {"equation": "HfCp(NMe₂)₃ → C₁₁H₂₂HfN₃* + H*, by C–H scission", "doubts": ["Some of these results are doubtful; see the notes after them."], "sort": "scission of one of its C–H bonds", "lengths_at_its_top_Å": {"C–H, parting": 1.44}, "barrier_eV": {"r²SCAN+rVV10": 0.64, "rev-vdW-DF2": 0.69, "optB88-vdW": 0.77, "spread": "0.13 eV (20%)"}, "top_eV": {"r²SCAN+rVV10": -0.69, "rev-vdW-DF2": -0.4, "optB88-vdW": -0.43, "spread": "0.29 eV (42%)"}, "reaction_energy_eV": {"r²SCAN+rVV10": -2.02, "rev-vdW-DF2": -1.62, "optB88-vdW": -1.67, "spread": "0.40 eV (20%)"}, "vibrations": "estimated", "log10_prefactor_per_second_at_250_C": 13.1, "notes_on_the_results": {"doubts": ["Its saddle wasn't followed down to the reactants and the products.", "The search met a form of the layer that lies 0.28 eV below the one that it was given, and its energies count from that.", "The search moved inhibitors by up to 1.7 Å across the face, and the energies include that. No barrier to those moves was calculated, so the layer may block more than this shows."]}}, "log10_rate_of_the_fastest_reaction_per_site_per_second": {"r²SCAN+rVV10": [4.1, 4.0, 3.3], "rev-vdW-DF2": [3.0, 1.9, 1.1], "optB88-vdW": [3.3, 2.1, 1.3], "spread": [1.1, 2.1, 2.2]}, "notes_on_the_results": {"doubts": ["The search met a form of the layer that lies 0.28 eV below the one that it was given, and its energies count from that.", "The search moved inhibitors by up to 1.6 Å across the face, and the energies include that. No barrier to those moves was calculated, so the layer may block more than this shows."]}}, "Si₃N₄": "It wasn't calculated, since this layer isn't shown to stay at any of these temperatures, by any of the methods."}, "comparison": {"about": "These are calculated steps on ideal slabs, and no forecast of whether or where a film grows, even where the methods agree. A rule that we built on such steps called 22 of 50 published cases of selective deposition rightly (44%), where always saying “no selectivity” gets 25. What follows comes from the same states as the rates above. The precursor's uptake is how often an empty site gains it for at least a second. Where the bound molecule stays that long, every collision is assumed to count, less any that a calculated saddle before that state turns back. Otherwise it's the collisions times the chance of its likeliest reaction that leaves its central atom there. It has a range where a product can fall back or carry that atom off, or where the whole molecule, if it ignored its neighbours, would fill most sites but leaves within a second, as the further step that uses that state up takes a second or no time. Where r²SCAN+rVV10 has a by-product leave within that second, its calculated exit is the further step, and gives no range. By our own criterion the inhibitor stays where a lone molecule takes the layer's form within 100 s at 100 Pa, and then can't return to the gas within a second. A form that loses an H to a metal, or an acidic one to a bare metallic nitride's N or a metal's adsorbed O (whose hop to the metal is assumed), stays instead unless it's over 0.2 eV uphill in free energy, with that H adsorbed or gone as H₂ at 0.1 Pa, and always where we lack the H's energy. The layer is then taken to be complete, unless heat removes one of its molecules, or takes one over the top of a scission on a metal (other than a β hydrogen's), within a second, which may only thin it, and the precursor then has no rate. Nor has it where a form that wouldn't last crosses such a top, or loses one of two fragments other than H, sooner than it returns to the gas. Otherwise, where no form stays the surface is taken to be clean, though a few molecules may still break there, and where only another form does, whose layer wasn't calculated, the precursor has no rate. A layer is full by our own cut-off on what a further molecule gains, and a missing molecule's site is as it was before the inhibitor came. Further bonds, cross-links and reactions of a molecule's leftover ligands are left out, and only a few sorts of loss were searched. A form that has given off a by-product is assumed not to return, though on a hydroxylated oxide it might, by taking a neighbouring OH's proton.", "the_inhibitor's_fate": {"W(110)": {"note": "These leave out its decomposition, which has no calculated rate.", "r²SCAN+rVV10": ["stays as fragments unless it decomposes", "stays as fragments unless it decomposes", "stays as fragments unless it decomposes"], "rev-vdW-DF2": ["stays as fragments unless it decomposes", "stays as fragments unless it decomposes", "stays as fragments unless it decomposes"], "optB88-vdW": ["stays as fragments unless it decomposes", "stays as fragments unless it decomposes", "stays as fragments unless it decomposes"]}, "Si₃N₄": {"r²SCAN+rVV10": ["reacts too slowly to stay", "reacts too slowly to stay", "reacts too slowly to stay"], "rev-vdW-DF2": ["reacts too slowly to stay", "reacts too slowly to stay", "reacts too slowly to stay"], "optB88-vdW": ["reacts too slowly to stay", "reacts too slowly to stay", "reacts too slowly to stay"], "HSE06-D3(BJ)": ["reacts too slowly to stay", "reacts too slowly to stay", "reacts too slowly to stay"], "ωB97M-V": ["reacts too slowly to stay", "reacts too slowly to stay", "reacts too slowly to stay"]}}, "log10_of_the_precursor's_uptake_on_W(110)_over_that_on_Si₃N₄": {"without the inhibitor": {"r²SCAN+rVV10": [2.6, 3.7, 4.4], "rev-vdW-DF2": [4.7, 5.4, 5.8], "optB88-vdW": [1.1, 2.4, 3.3], "spread": [3.6, 3.0, 2.5]}}, "at_250_C": {"the inhibitor": "By r²SCAN+rVV10, on W(110) the inhibitor stays as fragments unless it decomposes, and on Si₃N₄ it reacts too slowly to stay. On W(110) the layer is of what a lone molecule went on to become (EtI → C₂H₄* + I* + ½ H₂) after scission of its C–I bond, which might not happen in a crowd. On W(110) no rate is given for the layer's loss by heat or H₂O.", "without the inhibitor": "By r²SCAN+rVV10, on W(110) the precursor binds by 4.5 eV and stays, and is assumed to be taken up at every collision, which is an upper limit, as any barrier on its way in is left out. On W(110) its bound state already has a bond far longer than in the gas, and so is partly reacted. On Si₃N₄ the precursor is taken up by reacting (N–H* + HfCp(NMe₂)₃ → N–Hf(C₅H₅)(NMe₂)₂* + HNMe₂), at about 10^0 s⁻¹. On Si₃N₄ a reaction whose path wasn't found could be faster. Its calculated uptake is at least tenfold faster on W(110) by all 3 methods. It's over 1 s⁻¹ on both by r²SCAN+rVV10 and optB88-vdW."}}, "run_times": {"about": "Measured hours of all the calculations that this pair draws on, most of which other records share. A card is a GPU.", "programs": ["dft", "dft", "PET-MAD-S 1.6.0", "simple-dftd3 1.7"], "r²SCAN+rVV10": {"core_hours": 1447.38, "card_hours": 0.26}, "rev-vdW-DF2": {"core_hours": 140.71}, "optB88-vdW": {"core_hours": 147.66}, "HSE06-D3(BJ)": {"core_hours": 11.01, "card_hours": 0.07}, "ωB97M-V": {"core_hours": 30.47, "card_hours": 0.11}, "searches, and other runs": {"core_hours": 371.25, "card_hours": 0.23}}}